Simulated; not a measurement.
{"formula": "CuBS2", "space_group": "I-42d", "property": "point defect", "of": {"defect": "F on S's site"}, "method": {"name": "HSE06 supercell at one k-point, with the atoms held where r²SCAN left them after a search in PBEsol, and corrected for its size", "program": "VASP 6.6.1, with our DFT code for the band gap and the permittivities, and pydefect 0.10.1 for the correction", "known_error": "Twenty donors' levels were 0.13 eV from measured ones on average, but the eight deeper than 0.1 eV were 0.3 off and the worst 1.2."}, "notes": ["Charges from +1 to −1 were calculated, in a supercell of 64 atoms whose images lie 10.0 Å apart. There, at one mean-value k-point, away from Γ, VASP relaxed nine defect structures with PBEsol, and then, with r²SCAN, the best at each charge that the defect held. A relaxation stops, often at its first step in the second functional, once it is predicted to gain under 4 meV more in the first or 8 meV in the second, and that gain is counted. One that runs out of steps may have up to 50 meV left. The size correction (after Kumagai and Oba) uses a static permittivity of 9.0 to 9.2 by axis.", "Only the nearest neighbours are listed, so longer bonds may be left out.", "The remaining notes are on the crystal's structure and ground state.", "r²SCAN puts Cu's and Ag's filled d levels too high, so such a compound's gap is typically 0.6 to 1.1 eV too narrow, and can close."], "caution": "Some of these results are doubtful; see the notes after them.", "structure": {"cell": {"a": 4.988, "c": 9.042}, "sites": [["Cu", "4a", 0, 0, 0], ["B", "4b", 0, 0, 0.5], ["S", "8d", 0.303, 0.25, 0.125]], "relaxed_in": "r²SCAN", "starting_structure": "a calculated one from the Materials Project"}, "values": {"host_band_gap_eV": 2.77, "stable_charges": [1, 0, -1], "transition_levels": [{"charges": "+1/0", "above_valence_band_eV": 1.71, "below_conduction_band_eV": 1.05}, {"charges": "0/-1", "above_valence_band_eV": 2.18, "below_conduction_band_eV": 0.58}]}, "ground_state": {"method": "r²SCAN", "program": "our DFT code", "energy_above_hull_meV_per_atom": 0, "magnetic_order": "none"}, "notes_on_the_results": {"notes": ["VASP then ran HSE06 on three of the defect's structures and on the perfect cell, with the atoms held. Those are the states that were stable in r²SCAN or might become so, and the hybrid hasn't tested any other charge. The valence-band top is the perfect cell's highest level, moved by r²SCAN's step from its k-point to the true top, and the gap of 2.8 eV is HSE06's by our DFT code.", "As the Fermi level rises through the gap, the defect's charge goes from +1 to 0, then −1. (+1/0) lies 1.71 eV above the valence-band top and 1.05 eV below the conduction-band bottom. (0/−1) lies 2.18 eV above the valence-band top and 0.58 eV below the conduction-band bottom.", "Counting from the valence-band top, the study from r²SCAN's energies, in the same gap, has (+1/0) at 1.74 eV; (0/−1) at 2.18 eV.", "At a charge of +1, it has 1 B at 1.39 Å, where S had 2 B at 1.95 Å and 2 Cu at 2.26 Å, and lies 0.6 Å off the site. At a charge of 0, with one unpaired electron and 64% of the atoms' spin on one B, it has 1 B at 1.38 Å, where S had 2 B at 1.95 Å and 2 Cu at 2.26 Å, and lies 0.6 Å off the site. At a charge of −1, it has 1 B at 1.38 Å and 1 Cu at 2.39 Å, where S had 2 B at 1.95 Å and 2 Cu at 2.26 Å, and lies 0.9 Å off the site, and one Cu atom has moved 1.1 Å off its site.", "HSE06 often makes so wide a gap too narrow, by a few tenths of an eV or, in the widest, by over 2 eV, so levels may lie further from one edge or both than is given, and one just inside the true gap may be missed."]}, "run_times": {"this_property": ["Our DFT code, r²SCAN single point (8 atoms, 75 k-points): 4 s on 4 vCPUs (AMD EPYC).", "Our DFT code, HSE06 single point with band energies (8 atoms, 75 k-points, bands at 2 k-points): 20 s on 16 vCPUs (AMD EPYC).", "Our DFT code, r²SCAN single point with band energies (8 atoms, 6×6×6 k-mesh, bands at 4 k-points): 6 s on 4 vCPUs (AMD EPYC).", "Our DFT code, r²SCAN DFPT Γ-point phonons, permittivity and Born charges with their ground state (8 atoms, 128 k-points, 128-point k-mesh for the density and further k-points of its own for the field's response): 12 s on 16 vCPUs (AMD EPYC).", "pydefect, finite-size charge corrections, 10 runs: 2 to 3 s each on 4 vCPUs (AMD EPYC), summing to 23 s.", "Its runs, timed or not, include those on the perfect crystal, and the semilocal search for the defect's structures."]}}